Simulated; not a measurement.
{"formula": "Cs2CN2", "space_group": "Immm", "property": "spin–orbit splittings at the band edges", "method": {"name": "r²SCAN with spin–orbit coupling", "program": "dft", "known_error": "In our tests on 11 semiconductors with no atom heavier than tellurium, r²SCAN's split-off energies were typically 5% under the measured ones (in Carrier and Wei, arXiv:cond-mat/0403409), while its gaps are usually too narrow, and its spin splittings have had only one test against measurement (Sakano et al., arXiv:1205.3005)."}, "notes": ["The bands, and so the gap, were made self-consistent with spin–orbit coupling, with no atom moved.", "The crystal has an inversion, which with time reversal keeps every level twofold, so no band's spins are split.", "The remaining notes are on the crystal's structure and ground state.", "The gap in r²SCAN+rVV10 is typically 20 to 30% too narrow, by our tests."], "values": {"r²SCAN_gap_without_the_coupling_eV": 2.76, "r²SCAN_gap_with_the_coupling_eV": 2.76, "valence_top_at": "Γ", "conduction_bottom_at": "Γ", "valence_spin_splitting_meV": 0, "valence_spin_splitting_coefficient_α_eV_Å": 0, "conduction_spin_splitting_meV": 0, "conduction_spin_splitting_coefficient_α_eV_Å": 0}, "structure": {"cell": {"a": 4.789, "b": 7.072, "c": 8.084}, "sites": [["Cs", "4i", 0, 0, 0.2498], ["C", "2b", 0, 0.5, 0.5], ["N", "4h", 0, 0.3255, 0.5]], "relaxed_in": "r²SCAN+rVV10", "starting_structure": "a calculated one from the Alexandria database"}, "ground_state": {"method": "r²SCAN+rVV10", "program": "dft", "energy_above_hull_meV_per_atom": 15, "magnetic_order": "none"}, "notes_on_the_results": {"notes": ["Without the coupling, neither edge is a threefold level that lies clear of the other bands, so no split-off energy is given.", "The remaining notes are on the crystal's structure and ground state.", "The crystal lies 15 meV per atom above another structure of this formula, one built by analogy with a form of Rb₂CN₂, in space group C2/m."]}, "run_times": {"this_property": ["r²SCAN single point, 2 runs (5 atoms): 4 s (75 k-points) and 5 s (288 k-points) on 4 vCPUs.", "r²SCAN single point with band energies, 2 runs (5 atoms, 75 k-points): 5 s (bands at 4 k-points) and 7 s (bands at 76 k-points) on 4 vCPUs.", "r²SCAN+SOC single point with band energies (5 atoms, 75 k-points, with a search for the band edges over many further k-points): 5 s on 16 vCPUs (Intel Xeon).", "Together these used 2.7 vCPU-minutes."]}}